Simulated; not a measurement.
{"formula": "SrZnNi2F8", "space_group": "Cmmm", "property": "electric field gradients and quadrupole couplings", "method": {"name": "r²SCAN+U (U = 2.4 eV on Ni)", "program": "our DFT code", "known_error": "In our tests on 74 crystals, none a known magnet or with a U, 83 quadrupole couplings lay typically 10% from the measured ones, but small ones can be far off, and in four salts with nearly degenerate d orbitals Fe's Mössbauer splittings were mostly 1.6 to 3 times too large."}, "notes": ["The gradients are for atoms at rest. Vzz is the tensor's principal value of largest size. A coupling is the size of eQVzz/h, for the isotope's tabulated quadrupole moment Q (Stone, IAEA, INDC(NDS)-0833, 2021). A site's number counts its element's sites in the structure's order.", "The gradient at Ni is less sure than the known error says. In our repeats of gradients over 0.3 × 10²¹ V/m² that passed our other checks, our DFT code's and VASP's sizes differed by over a quarter at 17 of 48 sites of Ni and 12 of 44 of Ir, against 4% of all others.", "The gradients are those of the magnetic state, whose order, uneven filling of the orbitals or slight distortion can give a site a gradient or an asymmetry that the structure's symmetry forbids. Where it makes a site's atoms differ, the largest is given. An NQR line leaves out the hyperfine field of that order, which would split it.", "The remaining notes are on the crystal's structure and ground state.", "In our tests on five chlorides and bromides, the gap in r²SCAN with a U was up to 1.5 eV too narrow. We have tested no fluoride, whose gap may be several eV too narrow.", "r²SCAN+U can choose the wrong magnetic order, or give one to a crystal that really has none."], "values": {"sites": {"Sr": {"Vzz_1e21_V_per_m2": 6.26, "asymmetry": 0.43, "isotope": "87Sr", "quadrupole_coupling_size_MHz": 46.2, "highest_NQR_line_MHz": 7.58}, "Zn": {"Vzz_1e21_V_per_m2": 3.49, "asymmetry": 0.66, "Vzz_axis": "along b (towards a neighbouring F)", "isotope": "67Zn", "quadrupole_coupling_size_MHz": 10.3, "highest_NQR_line_MHz": 2.88}, "Ni": {"Vzz_1e21_V_per_m2": -3.5, "asymmetry": 0.12, "isotope": "61Ni", "quadrupole_coupling_size_MHz": 13.7, "highest_NQR_line_MHz": 6.88}, "F1": {"Vzz_1e21_V_per_m2": 7.45, "asymmetry": 0.25}, "F2": {"Vzz_1e21_V_per_m2": -9.88, "asymmetry": 0.24}, "F3": {"Vzz_1e21_V_per_m2": 9.88, "asymmetry": 0.24}}}, "structure": {"cell": {"a": 6.806, "b": 7.045, "c": 6.538}, "sites": [["Sr", "2a", 0, 0, 0], ["Zn", "2d", 0, 0, 0.5], ["Ni", "4l", 0, 0.5, 0.2647], ["F", "4i", 0, 0.332, 0], ["F", "4j", 0, 0.3057, 0.5], ["F", "8o", 0.21, 0, 0.2851]], "relaxed_in": "r²SCAN+U (U = 2.4 eV on Ni)", "starting_structure": "a calculated one from the Alexandria database"}, "ground_state": {"method": "r²SCAN+U", "program": "our DFT code", "energy_above_hull_meV_per_atom": 87, "magnetic_order": "antiferromagnetic"}, "run_times": {"this_property": ["Our DFT code, r²SCAN+U single point with electric field gradients (24 atoms, 128 k-points, spin-polarised): 27 s on 16 vCPUs (AMD EPYC)."]}}